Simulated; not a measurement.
{"formula": "Sr2FeTiO6", "space_group": "Fm-3m", "property": "relaxed structure and formation energy", "method": {"name": "r²SCAN+U (U = 2.5 eV on Fe and 1.4 eV on Ti)", "program": "dft", "known_error": "On oxides and halides with a U in our tests, it missed measured formation enthalpies by 0.03 eV per atom and volumes by 1% on average. Its competing phases and elements may have used any of our builds. Put on one zero, their energies agreed within 0.13 meV per atom in nine of ten, but about one magnetic run in fifty ended in another state."}, "notes": ["A learned potential took the relaxation's first steps, and DFT finished it. No distortion of lower symmetry was looked for, except any that an order of spins or orbitals brings, so the crystal may be unstable against one.", "The hull is built from a list of measured and predicted phases of these elements, in the same method. Most of those were relaxed by a learned potential and then loosely by DFT, which in a few left the potential's cell as it was.", "The energies of the metals with a U, and of O₂, F₂ and Cl₂, each have a shift that is fitted to measured formation enthalpies.", "The states at the Fermi level are averaged over about 0.1 eV.", "The formation energy is relative to fcc Sr (ferromagnetic in r²SCAN, unlike the real metal; the moments lower that metal by about 8 meV per Sr atom), Fe's fitted energy, Ti's fitted energy and O₂'s fitted energy.", "The relaxed crystal is itself among the listed phases, one from the Materials Project.", "r²SCAN+U can choose the wrong magnetic order, or give one to a crystal that really has none."], "caution": "Some of these results are doubtful; see the notes after them.", "values": {"formation_energy_eV_per_atom": -2.812, "energy_above_hull_meV_per_atom": 36, "band_gap_eV": 0.0, "states_at_fermi_level_per_eV_per_atom": 0.13, "unenhanced_sommerfeld_coefficient_mJ_per_K2_per_mol_of_atoms": 0.3, "density_g_per_cm3": 5.31, "volume_Å3_per_atom": 11.73, "magnetic_order": "antiferromagnetic", "kind_of_order_is_decided_in_this_method": true, "net_moment_μB_per_formula_unit": 0.0, "dimensions_of_bonding": 3, "is_polar": false, "nearest_neighbours_Å": {"Fe–O": 1.94, "Ti–O": 1.95, "Sr–O": 2.75}, "neighbours": {"Sr": "12 O at 2.75 Å [SrO₁₂ cuboctahedron]", "Fe": "6 O at 1.94 Å [FeO₆ octahedron]", "Ti": "6 O at 1.95 Å [TiO₆ octahedron]", "O": "1 Fe at 1.94 Å, 1 Ti at 1.95 Å (Fe–O–Ti 180°) and 4 Sr at 2.75 Å"}, "shortest_distances_of_other_pairs_Å": {"Sr–Fe": 3.36, "Sr–Ti": 3.36, "Sr–Sr": 3.89, "Fe–Ti": 3.89}, "lowest_mixture_of_other_formulas": [{"formula": "SrFeO3", "space_group": "Pm-3m", "share_of_atoms": 0.5, "formation_energy_eV_per_atom": -2.236, "structure_is_from": "the Materials Project"}, {"formula": "SrTiO3", "space_group": "I4/mcm", "share_of_atoms": 0.5, "formation_energy_eV_per_atom": -3.459, "structure_is_from": "the Materials Project"}], "energy_above_that_mixture_meV_per_atom": 36}, "structure": {"cell": {"a": 7.771}, "sites": [["Sr", "8c", 0.25, 0.25, 0.25], ["Fe", "4a", 0, 0, 0], ["Ti", "4b", 0.5, 0.5, 0.5], ["O", "24e", 0.2495, 0, 0]], "relaxed_in": "r²SCAN+U (U = 2.5 eV on Fe and 1.4 eV on Ti)", "before_relaxation": {"source": "a calculated one from the Materials Project", "space_group": "Fm-3m", "cell": {"a": 7.883}, "sites": [["Sr", "8c", 0.25, 0.25, 0.25], ["Fe", "4a", 0, 0, 0], ["Ti", "4b", 0.5, 0.5, 0.5], ["O", "24e", 0.2513, 0, 0]]}}, "notes_on_the_results": {"notes": ["Through its 12 O, Sr shares faces with 6 Sr, 4 Fe and 4 Ti, and corners with 12 Sr. Through its 6 O, Fe shares faces with 8 Sr, and corners with 6 Ti. Through its 6 O, Ti shares faces with 8 Sr, and corners with 6 Fe.", "Another structure of this formula, one from the Materials Project in space group P4/mmm, lies 26 meV per atom below the crystal. That structure has a formation energy of −2.838 eV per atom and 11.7 Å³ per atom, and is listed with 10 atoms in its primitive cell. On its own mesh of k-points, that structure's gap is zero in r²SCAN+U (a full calculation may find another magnetic order, and a gap that differs by about 1 eV).", "The Fe ions lie on a symmetry axis and, by a rough count from the net moment, may have their d level partly filled, and no run started from a Jahn–Teller distortion that alternates from ion to ion. So r²SCAN+U could have missed a gap that needs such a distortion, or an order of the orbitals or charges.", "Occupations of the d shells' natural orbitals, out of 1 for each spin, with U = 2.5 eV on Fe and 1.4 eV on Ti: Fe, majority 1.00, 0.99 × 2, 0.88 × 2 and minority 0.30 × 2, 0.15 × 2, 0.14; Ti, majority 0.31, 0.29, 0.19 × 3 and minority 0.30, 0.27, 0.19 × 3.", "The electrons with a U may settle in several states, and this is the lowest that a search found in this cell.", "Its electrons could fill whole bands, but these overlap the next by at least 1.04 eV.", "The crystal comes out as a metal with its U, which suits insulators: a U favours moments, and an order of charges or orbitals that would open a gap can be missed."]}, "run_times": {"relaxation_and_ground_state": ["The learned potential PET-OMat, first guess at the structure, which DFT may not use (10 atoms): 10 s on 4 vCPUs (Intel Xeon).", "r²SCAN+U single point, 20 runs (spin-polarised): from 6 s (20 atoms, 36 k-points, light settings) to 39 s (20 atoms, 108 k-points, light settings) on 4 vCPUs, summing to 4.5 min.", "r²SCAN+U single point (20 atoms, 512 k-points, spin-polarised): 25 s on 16 vCPUs (Intel Xeon).", "r²SCAN+U search for the lowest filling of the orbitals, 4 runs (spin-polarised, light settings): from 5 s to 36 s (both of those: 10 atoms, 3×3×3 k-mesh) on 4 vCPUs, summing to 55 s.", "r²SCAN+U relaxation, 3 runs (10 atoms, spin-polarised): from 8 s (7×7×7 k-mesh, 5 steps) to 13 s (7×7×7 k-mesh, 6 steps) on 16 vCPUs (AMD EPYC), summing to 32 s.", "r²SCAN+U relaxation (10 atoms, 6×6×6 k-mesh, spin-polarised, 6 steps): 21 s on 4 vCPUs (AMD EPYC).", "r²SCAN+U single point, 3 runs (10 atoms): from 6 s (6×6×6 k-mesh, light settings) to 22 s (108 k-points, spin-polarised) on 4 vCPUs (Intel Xeon), summing to 38 s.", "r²SCAN+U single point with band energies (20 atoms, 512 k-points, bands at 100 k-points, spin-polarised): 39 s on 16 vCPUs (AMD EPYC).", "Together these used 52 vCPU-minutes."]}}